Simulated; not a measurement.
{"formula": "Co7Rh", "space_group": "P-6m2", "property": "magnetic ground state among collinear orders", "method": {"name": "r²SCAN", "program": "dft", "known_error": "On metals of V to Ni other than oxides and halides in our tests, it told rightly whether a magnet has a net moment or is an antiferromagnet in 82 of 96, made strong magnets' net moments 14% too large on average, and gave moments to 13 of 22 that have no magnetic order. Its competing phases and elements may have used any of our builds. Put on one zero, their energies agreed within 0.13 meV per atom in nine of ten, but about one magnetic run in fifty ended in another state."}, "notes": ["The moments are spins alone, and a site's is that within a sphere whose radius is about 0.4 of its atom's shortest bond.", "A label such as Co1 counts that element's sites, in the structure's order.", "Moments that are too large can reverse the polarisation's sign, as they do in iron.", "r²SCAN puts the magnetic metals Cr, Fe and Co too low in energy beside many of their compounds, so one that has been made can seem unstable, most of all where that element is among its competing phases.", "In our tests r²SCAN made most magnetic metals' net moments too large, a few by over half. A weak moment can be several times too large, and even a large one may not be real."], "caution": "Some of these results are doubtful; see the notes after them.", "values": {"magnetic_order": "ferromagnetic", "kind_of_order_is_decided_in_this_method": true, "net_moment_μB_per_formula_unit": 13.37, "magnetisation_T": 1.75, "site_moments_μB": {"Co1": 1.95, "Co2": 1.96, "Co3": 1.94, "Rh": 0.76}, "spin_polarisation_at_fermi_level_percent": -65, "list_of_orders": [{"order": "parallel spins", "energy_meV_per_magnetic_atom": 0}, {"order": "spins opposed in none of the Co2–Co2 pairs at 2.45 Å, half of the Co2–Co3 pairs at 2.49 Å and none of the Co1–Co2 pairs at 2.52 Å (0.4 μB on Rh)", "energy_meV_per_magnetic_atom": 175}, {"order": "spins opposed in none of the Co2–Co2 pairs at 2.45 Å, half of the Co2–Co3 pairs at 2.49 Å and all of the Co1–Co2 pairs at 2.52 Å (0.3 μB on Rh)", "energy_meV_per_magnetic_atom": 256}]}, "structure": {"cell": {"a": 5.038, "c": 4.063}, "sites": [["Co", "1a", 0, 0, 0], ["Co", "3j", 0.5046, 0.4954, 0], ["Co", "3k", 0.8331, 0.1669, 0.5], ["Rh", "1d", "1/3", "2/3", 0.5]], "relaxed_in": "r²SCAN", "starting_structure": "a calculated one from the Alexandria database"}, "ground_state": {"method": "r²SCAN", "program": "dft", "energy_above_hull_meV_per_atom": 39}, "notes_on_the_results": {"notes": ["By their coarse meshes of k-points, the list's energies can be several meV off.", "The polarisation is averaged over about 0.1 eV, and is negative since it favours the minority spin.", "This is the lowest state found from 15 collinear starts. The list's distances and energies, per Co, are from rougher runs with fewer k-points, on the structure relaxed from parallel spins. With the two compared states relaxed and with the full k-points, the best other state lies 142 meV per Co higher. The list leaves out further states, from +288 up.", "The ground state leaves out spin–orbit coupling, which is strong on Rh, and can change or remove the moments, and with them the order and any gap."]}}